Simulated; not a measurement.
{"material": "Al0.67Sc0.33N with Y on 16.7% of the cation sites, as a (0001) film at -1% biaxial strain", "series": ["Wurtzites with 8 Y on cation sites, in a cell of 48 formula units, as a film at -1% strain: the host changes", "Al0.67Sc0.33N with 8 X on cation sites, in a cell of 48 formula units, as a film at -1% strain: the element X changes", "Al0.67Sc0.33N with n Y on cation sites, in a cell of 48 formula units, as a film at -1% strain: the number n changes", "Al0.67Sc0.33N with 8 Y on cation sites, in a cell of 48 formula units, as a film: the strain changes"], "method": "Plane-wave PAW DFT in our DFT code, with static nuclei, in a neutral periodic cell of 48 formula units, Al24Sc16Y8N48. Structures were searched with the learned potential PET-MAD, which also proposed the steps, and relaxed on r²SCAN+rVV10's forces at the k-point (¼, ¼, ¼). Values in r²SCAN, PBEsol and LDA are each relaxed again in that functional, on its own lattice, and HSE06's are single points on the r²SCAN+rVV10 structures. Energies, gaps and charges are taken on four k-points that include Γ, after a search for lower electronic states, which also tries spin in the main method, and in the others if the gap is narrow. A gap is between the last filled and the first empty level there, a defect's included. The smooth cutoff is centred at 570 eV, or 510 eV in HSE06. The film is a bulk cell with no surfaces, whose plane is held at this strain from the same composition's stress-free wurtzite phase (positive is tensile). Its height is free. The cations are in one fixed quasi-random arrangement. Coordinations are Hoppe's effective ones, with their weighted bond lengths. The layered structure is the wurtzite's own cell, relaxed with each column's mean buckling held at zero, so it needn't be a minimum. Two cells' levels are lined up by the mean electrostatic potential at their N atoms. There is no vibrational, surface or interface energy.", "known_errors": ["The checks against measurements give mean differences, for r²SCAN+rVV10 unless another method is named. Our marks were set beforehand. A value's is in brackets, and changes between compositions or stresses have to be within 50% of their size, with 80% going the right way.", "The lattice constant a, against AlScN and GaScN films: 0.8% off on 13 values (mark 1%); the changes are 31% off; 9 of 9 go the right way. This met our marks.", "The ratio c/a, against AlScN, AlBN, GaScN and ZnMgO films: 0.9% off on 20 values (mark 1.5%); the changes are 33% off; 12 of 12 go the right way. This met our marks.", "The HSE06 gap, against AlScN, AlBN, AlYN and ZnMgO films: 12% off on 13 values (mark 10%); the changes are 39% off; 7 of 8 go the right way. This missed our marks.", "The dopant's share past which rock salt is lower than wurtzite, against where it first appears in films: 33% off on 4 values (mark 25%). This missed our marks. It's 49% against 35 to 40% in AlScN, 37% against 58% in ZnMgO, and 19% against 30% in AlCrN.", "Other dopants weren't checked, nor the effects of vacancies or strain.", "VASP's r²SCAN+rVV10 differs by 1% on 7 energies (of 339 meV per formula unit on average).", "In undoped crystals, on 33 energies (of 350 meV per formula unit on average), the differences from the RPA are 3% for r²SCAN+rVV10, 5% for r²SCAN, 9% for PBEsol, 6% for LDA and 4% for HSE06.", "A doped cell's stress-free phases are searched twice, the second time harder. So a lower form may remain.", "Another quasi-random arrangement of the dopants changed 36 energies between phases by 5% on average, and 27 meV per formula unit at most."], "energy_over_the_wurtzite_phase_meV_per_formula_unit": {"layered hexagonal (held flat)": {"r²SCAN+rVV10": 224.6, "r²SCAN": 239.1, "PBEsol": 177.8, "LDA": 167.7, "HSE06": 224.3, "methods_agree_on_the_sign": "yes"}}, "lowest_of_these": {"r²SCAN+rVV10": "wurtzite", "r²SCAN": "wurtzite", "PBEsol": "wurtzite", "LDA": "wurtzite", "HSE06": "wurtzite"}, "changes": {"from": "Al0.67Sc0.33N with Y on 16.7% of the cation sites, as a (0001) film at 0% biaxial strain", "the layered hexagonal (held flat) phase's energy over the wurtzite phase's, in meV per formula unit": {"r²SCAN+rVV10": 49.7, "r²SCAN": 51.3, "PBEsol": 45.6, "LDA": 43.8, "HSE06": 52.0, "methods_agree_on_the_sign": "yes"}, "the wurtzite phase's gap, in eV": {"r²SCAN+rVV10": 0.07, "r²SCAN": 0.06, "PBEsol": 0.13, "LDA": 0.19, "HSE06": 0.07, "methods_agree_on_the_sign": "yes"}, "the wurtzite phase's last filled and first empty levels, in eV": {"HSE06": [-0.02, 0.05]}}, "phases": {"wurtzite": {"search": "PET-MAD relaxed 17 starts, of which 17 kept this phase, and r²SCAN+rVV10 refined 1.", "r²SCAN+rVV10": {"a_A": 3.37, "c_A": 5.083, "c_over_a": 1.508, "mean_u": 0.4015, "least_and_most_buckling_of_a_column_A": [0.28, 0.68], "volume_per_cation_site_A3": 25.0, "by_element": {"Al": {"coordination": 3.9, "bond_A": 1.914, "bader_charge_e": 2.48}, "Sc": {"coordination": 4.0, "bond_A": 2.092, "bader_charge_e": 1.88}, "Y": {"coordination": 4.1, "bond_A": 2.223, "bader_charge_e": 1.96}, "N": {"coordination": 3.6, "bond_A": 1.986, "bader_charge_e": -2.19}}, "mean_stress_in_the_plane_GPa": -2.1}, "r²SCAN": {"a_A": 3.37, "c_A": 5.11}, "PBEsol": {"a_A": 3.379, "c_A": 5.039}, "LDA": {"a_A": 3.358, "c_A": 4.97}, "gap_eV": {"r²SCAN+rVV10": 3.19, "r²SCAN": 3.23, "PBEsol": 2.77, "LDA": 2.72, "HSE06": 4.04}}, "layered hexagonal (held flat)": {"r²SCAN+rVV10": {"a_A": 3.37, "c_A": 4.666, "c_over_a": 1.385, "mean_u": 0.5, "least_and_most_buckling_of_a_column_A": [0.0, 0.0], "volume_per_cation_site_A3": 22.95, "by_element": {"Al": {"coordination": 3.4, "bond_A": 1.87, "bader_charge_e": 2.5}, "Sc": {"coordination": 4.3, "bond_A": 2.076, "bader_charge_e": 1.86}, "Y": {"coordination": 4.5, "bond_A": 2.207, "bader_charge_e": 1.94}, "N": {"coordination": 3.4, "bond_A": 1.961, "bader_charge_e": -2.19}}, "mean_stress_in_the_plane_GPa": -20.0}, "r²SCAN": {"a_A": 3.37, "c_A": 4.715}, "PBEsol": {"a_A": 3.379, "c_A": 4.612}, "LDA": {"a_A": 3.358, "c_A": 4.545}, "gap_eV": {"r²SCAN+rVV10": 1.37, "r²SCAN": 1.45, "PBEsol": 0.92, "LDA": 0.84, "HSE06": 2.04}, "last_filled_and_first_empty_levels'_shifts_from_the_wurtzite_phase_eV": {"HSE06": [1.13, -0.87]}}}, "r²SCAN+rVV10_structure_of_the_wurtzite_phase": {"cell_A": [[10.11, 0.0, 0.0], [0.0, 11.674, 0.0], [0.0, 0.0, 10.166]], "fractional_positions": {"Al": "0.0009 0.0093 0.0052; 0.1648 0.2384 0.0149; 0.9906 0.1545 0.2489; 0.9940 0.0065 0.5018; 0.9971 0.1533 0.7554; 0.1603 0.9297 0.2546; 0.0059 0.5063 0.5101; 0.0013 0.6780 0.7656; 0.1586 0.9244 0.7545; 0.3452 0.1628 0.2574; 0.5067 0.4057 0.2662; 0.5149 0.2495 0.4985; 0.3412 0.4953 0.0203; 0.4959 0.7540 0.0084; 0.5032 0.9210 0.2531; 0.4933 0.7517 0.5002; 0.4908 0.9162 0.7570; 0.8399 0.2389 0.0030; 0.6676 0.1689 0.2466; 0.8320 0.2404 0.5008; 0.6723 0.1568 0.7584; 0.8322 0.9312 0.2510; 0.6651 0.4945 0.5035; 0.8424 0.9265 0.7630", "Sc": "0.1696 0.4088 0.2320; 0.9998 0.4912 0.9973; 0.1694 0.7618 0.9849; 0.1647 0.7598 0.5105; 0.3251 0.9991 0.0078; 0.4941 0.2493 0.9968; 0.3360 0.9927 0.4855; 0.3309 0.1573 0.7420; 0.4976 0.4072 0.7287; 0.3359 0.6797 0.2369; 0.3367 0.5080 0.4770; 0.3349 0.6704 0.7538; 0.6635 0.0014 0.9894; 0.8326 0.3996 0.2632; 0.8307 0.7659 0.9984; 0.6558 0.6680 0.2489", "Y": "0.1618 0.2432 0.4795; 0.1769 0.4143 0.7602; 0.0030 0.6721 0.2374; 0.6655 0.0138 0.5026; 0.8420 0.3991 0.7280; 0.6630 0.4915 0.9976; 0.8328 0.7561 0.4982; 0.6615 0.6761 0.7451", "N": "0.9986 0.0009 0.1914; 0.1668 0.2256 0.2104; 0.9743 0.1571 0.4332; 0.1551 0.4286 0.4448; 0.9997 0.9993 0.6925; 0.1489 0.2340 0.6983; 0.0028 0.1665 0.9477; 0.1821 0.4046 0.9918; 0.9920 0.4875 0.1956; 0.1754 0.7798 0.1886; 0.0099 0.6582 0.4545; 0.1478 0.9307 0.4408; 0.0081 0.5252 0.7035; 0.1581 0.7619 0.7254; 0.9977 0.6678 0.9592; 0.1505 0.9344 0.9391; 0.3357 0.0030 0.2191; 0.5005 0.2488 0.2027; 0.3639 0.1664 0.4455; 0.5124 0.4071 0.4560; 0.3279 0.9862 0.6984; 0.5185 0.2295 0.6879; 0.3200 0.1673 0.9489; 0.4748 0.4146 0.9342; 0.3549 0.4945 0.2121; 0.5003 0.7701 0.1910; 0.3353 0.6839 0.4446; 0.5039 0.9011 0.4362; 0.3411 0.5088 0.6790; 0.4857 0.7699 0.6846; 0.3441 0.6560 0.9689; 0.4868 0.9047 0.9424; 0.6620 0.0073 0.2070; 0.8344 0.2295 0.1878; 0.6726 0.1936 0.4288; 0.8412 0.4135 0.4783; 0.6635 0.9922 0.7304; 0.8327 0.2091 0.6843; 0.6761 0.1742 0.9426; 0.8429 0.3920 0.9485; 0.6606 0.4866 0.2171; 0.8189 0.7720 0.2107; 0.6444 0.6546 0.4629; 0.8464 0.9328 0.4354; 0.6633 0.4946 0.6941; 0.8521 0.7686 0.7240; 0.6551 0.6798 0.9672; 0.8471 0.9366 0.9477"}}, "run_times": ["one phase's search with PET-MAD, and its r²SCAN+rVV10 relaxations in our DFT code, 2 runs (96 atoms): 206 to 239 s each on 8 vCPUs (AMD EPYC).", "one phase's r²SCAN+rVV10 relaxations in our DFT code as a clamped film, with starts and steps from PET-MAD (96 atoms): 128 s on 8 vCPUs (AMD EPYC).", "one route's r²SCAN+rVV10 relaxations and elastic bands in our DFT code, with starts and steps from PET-MAD (96 atoms): 1,330 s on 8 vCPUs (AMD EPYC 9755).", "r²SCAN+rVV10 single points in our DFT code, with a search for lower electronic states and Bader charges (96 atoms): 540 s on 8 vCPUs (AMD EPYC 9755).", "the phases, bands and saddle relaxed again in r²SCAN, in our DFT code, with steps from PET-MAD (96 atoms): 989 s on 8 vCPUs (AMD EPYC 9755).", "r²SCAN single points in our DFT code, with a search for lower electronic states (96 atoms): 229 s on 8 vCPUs (AMD EPYC 9755).", "the phases, bands and saddle relaxed again in PBEsol, in our DFT code, with steps from PET-MAD (96 atoms): 507 s on 8 vCPUs (AMD EPYC 9755).", "PBEsol single points in our DFT code, with a search for lower electronic states (96 atoms): 53 s on 8 vCPUs (AMD EPYC 9755).", "the phases, bands and saddle relaxed again in LDA, in our DFT code, with steps from PET-MAD (96 atoms): 600 s on 8 vCPUs (AMD EPYC 9755).", "LDA single points in our DFT code, with a search for lower electronic states (96 atoms): 63 s on 8 vCPUs (AMD EPYC 9755).", "HSE06 single points in our DFT code, with a search for lower electronic states (96 atoms): 60 s on one H100."]}